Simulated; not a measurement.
{"formula": "Zn3BeO4", "space_group": "Pmn2_1", "property": "point defect", "of": {"defect": "Ni on Zn's site", "site": ["Zn", "2a", 0, 0.1536, 0]}, "method": {"name": "r²SCAN supercell at one k-point, searched from several starting structures in PBEsol, corrected for its size, and set against HSE06's band edges", "program": "VASP 6.6.1, with our DFT code for the band edges and the permittivity, and pydefect 0.10.1 for the correction", "known_error": "Twenty-nine levels of Ti to Cu, nearly all in tetrahedral semiconductors, were 0.2 eV from measured ones on average, but both in gaps of over 3.5 eV were 0.8 too high; formation energies were 0.5 eV off for Schottky and Frenkel pairs, nearly all in halides, and a like calculation of neutral oxygen vacancies was 0.8 eV off."}, "notes": ["An electron that might trap itself beside it wasn't sought. Only the nearest neighbours are listed, so longer bonds may be left out.", "The remaining notes are on the crystal's structure and ground state.", "The gap of an oxide of Zn, Cd, In or tetravalent Sn in r²SCAN is often half the real one."], "caution": "Some of these results are doubtful; see the notes after them.", "structure": {"cell": {"a": 6.163, "b": 5.35, "c": 5.011}, "sites": [["Zn", "2a", 0, 0.1536, 0], ["Zn", "4b", 0.2476, 0.3283, 0.4979], ["Be", "2a", 0, 0.8273, 0.4966], ["O", "2a", 0, 0.1199, 0.6066], ["O", "2a", 0, 0.8229, 0.1689], ["O", "4b", 0.2231, 0.6817, 0.6047]], "relaxed_in": "r²SCAN", "starting_structure": "a calculated one from the Alexandria database"}, "values": {"stable_charges": null, "transition_levels": null, "formation_energy_with_fermi_level_at_valence_band_top_eV": null, "formation_energy_with_fermi_level_in_mid_gap_eV": null}, "ground_state": {"method": "r²SCAN", "program": "our DFT code", "energy_above_hull_meV_per_atom": 23, "magnetic_order": "none"}, "notes_on_the_results": {"notes": ["Charges from +4 to −2 were calculated, in a supercell of 64 atoms whose images lie 9.6 Å apart. There, at one mean-value k-point, away from Γ, VASP relaxed 35 defect structures with PBEsol, and then, with r²SCAN, the best at each charge that the defect held. A relaxation stops, often at its first step in the second functional, once it is predicted to gain under 4 meV more in the first or 8 meV in the second, and that gain is counted. One that runs out of steps may have up to 50 meV left. The size correction (after Kumagai and Oba) uses a static permittivity of 8.3 to 9.0 by axis. Of two sites it is on the one that is lowest at a charge of 0, by 0.06 eV in PBEsol. Its other charges were started only there, and on another site its levels may differ.", "The band edges are HSE06's, by our DFT code, 3.5 eV apart. Aligned by the mean electrostatic potential, HSE06's valence-band top lies 0.93 eV below r²SCAN's, and its conduction-band bottom 0.34 eV above r²SCAN's, whose gap is 2.22 eV with the supercell's settings. Unless it is said below, a deep level stays put while those edges move, so its depth changes by that edge's shift.", "The defect's levels aren't settled, since at a charge of −2 a run didn't finish or didn't settle.", "The study goes on without counting those runs of the defect, so none of the numbers below is settled. As the Fermi level rises through the gap, the defect's charge goes from +1 to 0. (+1/0) lies 1.39 eV above the valence-band top and 2.10 eV below the conduction-band bottom.", "At a charge of 0, with two unpaired electrons and 86% of the atoms' spin on one Ni, it has 4 O at 1.96 to 1.99 Å, where Zn had 4 O at 1.96 to 1.99 Å. At a charge of +1, with three unpaired electrons and 67% of the atoms' spin on one Ni, it has 4 O at 1.87 to 1.89 Å, where Zn had 4 O at 1.96 to 1.99 Å.", "Formation energy, not settled: 0.65 eV with the Fermi level in mid-gap (−0.74 eV at the valence-band top and 0.65 eV at the conduction-band bottom), under the conditions of growth that favour the defect most, with chemical potentials, counted from the elements at 0 K, of 0.00 eV for Ni and −0.94 eV for Zn, in equilibrium with solid ZnO from the Materials Project and solid NiO from the Materials Project. Where the energy is below zero, the defect would form until it had moved the Fermi level. These energies put the crystal 23 meV per atom above its competing phases of other formulas, which is within the functional's error, so it is taken as level with them, which narrows the chemical potentials' range or fixes them.", "At a charge of +1 the defect can capture an electron from the conduction-band bottom, which frees 2.10 eV. Its luminescence isn't settled, since its levels aren't, so these numbers are only for information. The atoms then move, by 1.6 amu^½ Å in mass-weighted distance, and give 0.96 eV to phonons, so the emission peaks at 1.13 eV. Of that relaxation, 0.31 eV is the correction for the cell's size, mostly for the ions' polarisation beyond it. The motion and its forces are only those within the cell. By the forces that set off that motion, the phonons' mean energy is 64 meV, and so the Huang–Rhys factor is 15. That makes the band 0.58 eV wide at half its height in the cold, and 0.63 eV at 300 K. The two states' parabolas cross 0.34 eV up, which is the classical barrier to capture without light. Any error in HSE06's gap passes into these energies.", "At a charge of −2 at least one starting structure didn't settle, or rearranged the whole cell, and is left out. Where Ni has a partly filled d or f shell, its levels are less sure, since r²SCAN misplaces such a shell. At a charge of +2 a state with two unpaired electrons lay lowest in PBEsol, but had some of its charge in a band. So the one that was kept, with no unpaired electrons, may be an excited state, and that charge more stable than it seems.", "The remaining notes are on the crystal's structure and ground state.", "Learned potentials relaxed some other structures of this formula and put them higher, and DFT didn't calculate them, so one may still be lower."]}, "run_times": {"this_property": ["Our DFT code, r²SCAN single point (16 atoms, 72 k-points): 12 s on 4 vCPUs (AMD EPYC).", "Our DFT code, HSE06 single point (16 atoms, 64 k-points): 37 s on 16 vCPUs (AMD EPYC).", "Our DFT code, r²SCAN single point with band energies (16 atoms, 108 k-points, bands at 4 k-points): 17 s on 4 vCPUs (AMD EPYC).", "Our DFT code, r²SCAN DFPT Γ-point phonons, permittivity and Born charges with their ground state (16 atoms, 96 k-points, further k-points of its own for the field's response): 62 s on 16 vCPUs (AMD EPYC).", "pydefect, finite-size charge corrections, 39 runs: 2 to 3 s each on 4 vCPUs (AMD EPYC), summing to 90 s.", "Its runs, timed or not, include those on the perfect crystal, and any on an element, but not those behind its hull of competing phases."]}}